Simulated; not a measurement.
{"formula": "MgNi2Si", "space_group": "Pnma", "property": "optical response and colour of a metal", "method": {"name": "r²SCAN", "program": "dft", "known_error": "In our tests on 21 metals, its reflectance near 633 nm missed the measured one by 4 percentage points in the median, but by 19 to 28 in copper, TiN and AuAl₂, and in an earlier test by 38 in VN."}, "notes": ["The spectrum is that of independent particles, without local fields or spin–orbit coupling. The free electrons' damping isn't calculated, but taken as 0.1 eV. The transitions between bands are smeared by 0.1 eV, and their lifetimes, which would smooth peaks and dips, are left out.", "A reflectance is a flat surface's at normal incidence, and the colour is that of its mirror reflection in daylight. They and ε are means over polarisations. The film is free-standing and has that mean ε, and the sunlight is AM1.5G. The sphere is far smaller than the wavelength, and a value for a range is a mean over photon energy.", "The lowest plasmon is taken as the first energy at which ε₁ rises through zero with an ε₂ under 2, or under 5 if that zero is sharp. The strongest peak of energy loss can lie far higher. Over 8 eV ε₁ often grazes zero, so the plasmon can be many eV wide, and another zero could have counted. Its energy hasn't been tested against measurement."], "caution": "The crystal's structure or ground state is in some doubt; see the notes after the results.", "structure": {"cell": {"a": 6.626, "b": 6.368, "c": 4.959}, "sites": [["Mg", "4c", 0.0254, 0.25, 0.1315], ["Ni", "8d", 0.1716, 0.0555, 0.6029], ["Si", "4c", 0.3794, 0.25, 0.8717]], "relaxed_in": "r²SCAN", "starting_structure": "a calculated one from the Alexandria database"}, "values": {"unscreened_plasma_energy_of_free_electrons_eV": 3.6, "least_unscreened_plasma_energy_over_polarisations_eV": 2.89, "polarisation_of_plasmon_and_onset": "along b", "lowest_plasmon_eV": 18.26, "interband_onset_eV": null, "reflectance_percent": {"450 nm": 45, "550 nm": 51, "633 nm": 56, "650 nm": 57}, "permittivity_at_633_nm": {"ε1": -4.0, "ε2": 16}, "interband_ε2": {"0.5 eV": 72, "0.75 eV": 53, "1 eV": 32, "1.25 eV": 29, "1.5 eV": 23, "2 eV": 15, "3 eV": 10, "5 eV": 8.1}, "plasmonic_quality_−ε1/ε2_at_633_nm": 0.25, "colour_CIELAB": {"L*": 77, "a*": 2, "b*": 6, "C*": 7}, "sunlight_absorbed_by_an_opaque_piece_percent": 42, "daylight_through_a_10_nm_film_percent": 31, "width_of_hyperbolic_range_eV": 0.0, "absorption_of_a_small_sphere_in_water_um2_per_um3": {"400 to 700 nm": 20, "700 to 1350 nm": 5.7}, "mean_interband_ε2_from_800_to_2500_nm": 41}, "ground_state": {"method": "r²SCAN", "program": "dft", "energy_above_hull_meV_per_atom": 88, "magnetic_order": "none"}, "notes_on_the_results": {"notes": ["The free electrons' plasma energy is 3.60 eV (2.9 along a, 4.0 along b and 3.8 along c). The plasmon is given for light polarised along b, where the crystal conducts best. That polarisation's ε₁ first rises through zero at 3.42 eV, but with an ε₂ of 9.9 that is too damped to count as a plasmon. The lowest zero that is sharp, or has little loss, is the plasmon at 18.26 eV.", "For light polarised along b, the ε₂ of the transitions between bands is already over 1 at 0.3 eV, the lowest energy that is looked at, so no onset is given. A clear window, in which it stays under 1 just above the plasmon, is looked for only where the plasmon lies under 5 eV.", "At 633 nm, depending on the polarisation, it reflects 53% along a, 60% along b and 54% along c, a contrast of 7 points.", "The absorption of a small sphere of it in water has no strong, clear peak between 0.5 and 5 eV, but rises to 59 μm² per μm³ by 5 eV. The sphere's plasmon needs ε₁ near −3.5 and a small ε₂.", "From 3.71 eV to 5.04 eV, ε₁ is negative for one polarisation and positive for another, and that is the widest of several such stretches. But to count as hyperbolic it has to be larger in size than ε₂ in both, and no such range is 0.05 eV wide. Within that stretch it comes nearest at 4.10 eV, where ε is −1.7 + 10i along a, −0.60 + 11i along b and 1.5 + 8.8i along c.", "The remaining notes are on the crystal's structure and ground state.", "Another structure of this formula, one built by analogy with a form of CaNi₂Si, in space group P6_3/mmc, lies 5 meV per atom below the crystal."]}, "run_times": {"this_property": ["r²SCAN single point with independent-particle optics (16 atoms, 300 k-points, 150-point k-mesh for the optics, 208 bands, k·p interpolation between the k-points): 3.8 min on 4 vCPUs (Intel Xeon)."]}}